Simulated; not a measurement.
{"formula": "BaSrSn2Sb", "space_group": "Imm2", "property": "optical response and colour of a metal", "method": {"name": "r²SCAN+rVV10", "program": "dft", "known_error": "In our tests on 21 metals, its reflectance near 633 nm missed the measured one by 4 percentage points in the median, but by 19 to 28 in copper, TiN and AuAl₂, and in an earlier test by 38 in VN."}, "notes": ["The spectrum is that of independent particles, without local fields or spin–orbit coupling. The free electrons' damping isn't calculated, but taken as 0.1 eV. The transitions between bands are smeared by 0.1 eV, and their lifetimes, which would smooth peaks and dips, are left out.", "A reflectance is a flat surface's at normal incidence, and the colour is that of its mirror reflection in daylight. They and ε are means over polarisations. The film is free-standing and has that mean ε, and the sunlight is AM1.5G. The sphere is far smaller than the wavelength, and a value for a range is a mean over photon energy.", "The lowest plasmon is taken as the first energy at which ε₁ rises through zero with an ε₂ under 2, or under 5 if that zero is sharp. The strongest peak of energy loss can lie far higher. Over 8 eV ε₁ often grazes zero, so the plasmon can be many eV wide, and another zero could have counted. Its energy hasn't been tested against measurement."], "structure": {"cell": {"a": 4.618, "b": 4.963, "c": 15.655}, "sites": [["Ba", "2a", 0, 0, 0], ["Sr", "2b", 0, 0.5, 0.2389], ["Sn", "2a", 0, 0, 0.4048], ["Sn", "2b", 0, 0.5, 0.7962], ["Sb", "2a", 0, 0, 0.5846]], "relaxed_in": "r²SCAN+rVV10", "starting_structure": "a calculated one from the Alexandria database"}, "values": {"unscreened_plasma_energy_of_free_electrons_eV": 2.56, "least_unscreened_plasma_energy_over_polarisations_eV": 2.43, "polarisation_of_plasmon_and_onset": "along c", "lowest_plasmon_eV": 11.06, "interband_onset_eV": null, "reflectance_percent": {"450 nm": 37, "550 nm": 39, "633 nm": 40, "650 nm": 40}, "permittivity_at_633_nm": {"ε1": 5.1, "ε2": 13}, "interband_ε2": {"0.5 eV": 7.5, "0.75 eV": 7.1, "1 eV": 11, "1.25 eV": 12, "1.5 eV": 12, "2 eV": 13, "3 eV": 12, "5 eV": 6.5}, "colour_CIELAB": {"L*": 69, "a*": 0, "b*": 2, "C*": 2}, "sunlight_absorbed_by_an_opaque_piece_percent": 60, "daylight_through_a_10_nm_film_percent": 36, "width_of_hyperbolic_range_eV": 0.04, "absorption_of_a_small_sphere_in_water_um2_per_um3": {"400 to 700 nm": 14, "700 to 1350 nm": 6.2}, "mean_interband_ε2_from_800_to_2500_nm": 9.9}, "ground_state": {"method": "r²SCAN+rVV10", "program": "dft", "energy_above_hull_meV_per_atom": 106, "magnetic_order": "none"}, "notes_on_the_results": {"notes": ["The free electrons' plasma energy is 2.56 eV (2.4 along a, 2.4 along b and 2.8 along c). The plasmon is given for light polarised along c, where the crystal conducts best. That polarisation's ε₁ first rises through zero at 0.54 eV, but with an ε₂ of 8.7 that is too damped to count as a plasmon. The lowest zero that is sharp, or has little loss, is the plasmon at 11.06 eV.", "Up to 8 eV, the mean ε₂ of the transitions between bands has a local peak of 15 at 1.8 eV. For light polarised along c, the ε₂ of the transitions between bands is already over 1 at 0.3 eV, the lowest energy that is looked at, so no onset is given. A clear window, in which it stays under 1 just above the plasmon, is looked for only where the plasmon lies under 5 eV.", "At 633 nm, by axis, ε is 7.7 + 19i along a, 6.1 + 3.7i along b and 1.4 + 17i along c. Depending on the polarisation, it reflects 48% along a, 23% along b and 50% along c, a contrast of 27 points.", "The absorption of a small sphere of it in water has no strong, clear peak between 0.5 and 5 eV, but rises to 75 μm² per μm³ by 5 eV. The sphere's plasmon needs ε₁ near −3.5 and a small ε₂.", "From 2.99 eV to 5.36 eV, ε₁ is negative for one polarisation and positive for another, and that is the widest of several such stretches. But to count as hyperbolic it has to be larger in size than ε₂ in both, and no such range is 0.05 eV wide. Within that stretch it comes nearest at 4.09 eV, where ε is −0.90 + 8.5i along a, 4.0 + 8.1i along b and −6.2 + 12i along c."]}, "run_times": {"this_property": ["r²SCAN+rVV10 single point with independent-particle optics (5 atoms, 392 k-points, 196-point k-mesh for the optics, 90 bands, k·p interpolation between the k-points): 60 s on 4 vCPUs (AMD EPYC)."]}}